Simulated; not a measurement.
{"formula": "NaCa3(CO3)4", "space_group": "R32", "property": "relaxed structure and formation energy", "method": {"name": "r²SCAN", "program": "dft", "known_error": "On oxides and halides in our tests, it missed measured formation enthalpies by 0.07 eV per atom and volumes by 1% on average. Its competing phases and elements may have used any of our builds. Put on one zero, their energies agreed within 0.13 meV per atom in nine of ten, but about one magnetic run in fifty ended in another state."}, "notes": ["A learned potential took the relaxation's first steps, and DFT finished it. No distortion of lower symmetry was looked for, except any that an order of spins or orbitals brings, so the crystal may be unstable against one.", "The hull is built from a list of measured and predicted phases of these elements, in the same method. Most of those were relaxed by a learned potential and then loosely by DFT, which in a few left the potential's cell as it was.", "The states at the Fermi level are averaged over about 0.1 eV.", "A label such as C1 counts that element's sites, in the structure's order.", "The formation energy is relative to bcc Na, fcc Ca, graphite and O₂ molecules.", "Our list of phases has no other structure of this formula, so none was compared.", "Without a U, r²SCAN can turn an insulating oxide or halide with moments into a metal.", "r²SCAN can give a metal moments that are too large, or that the real one lacks, and can choose the wrong order."], "caution": "Some of these results are doubtful; see the notes after them.", "values": {"formation_energy_eV_per_atom": -2.162, "energy_above_hull_meV_per_atom": 54, "cohesive_energy_eV_per_atom": 5.76, "band_gap_eV": 0.0, "states_at_fermi_level_per_eV_per_atom": 0.51, "unenhanced_sommerfeld_coefficient_mJ_per_K2_per_mol_of_atoms": 1.2, "density_g_per_cm3": 2.46, "volume_Å3_per_atom": 12.93, "magnetic_order": "ferromagnetic", "kind_of_order_is_decided_in_this_method": false, "net_moment_μB_per_formula_unit": 1.0, "dimensions_of_bonding": 3, "is_polar": false, "nearest_neighbours_Å": {"C–O": 1.28, "Ca–O": 2.31, "Na–O": 2.56}, "neighbours": {"Na": "6 O at 2.56 Å [NaO₆ trigonal prism]", "Ca": "6 O (2 at 2.31 and 4 at 2.35 Å) [CaO₆ octahedron, angles 74 to 104°]", "C1 and C2": "3 O at 1.28 Å", "O1 and O2": "1 C at 1.28 Å and 2 Ca at 2.35 Å", "O3": "1 C at 1.28 Å, 1 Ca at 2.31 Å and 1 Na at 2.56 Å"}, "shortest_distances_of_other_pairs_Å": {"Ca–Ca": 3.76}, "lowest_mixture_of_other_formulas": [{"formula": "CaCO3", "space_group": "R-3c", "share_of_atoms": 0.5, "formation_energy_eV_per_atom": -2.433, "structure_is_from": "the Materials Project"}, {"formula": "Na2Ca2(CO3)3", "space_group": "Amm2", "share_of_atoms": 0.4, "formation_energy_eV_per_atom": -2.24, "structure_is_from": "the Materials Project"}, {"formula": "CO2", "space_group": "Pa-3", "share_of_atoms": 0.075, "formation_energy_eV_per_atom": -1.365, "structure_is_from": "the Materials Project"}, {"formula": "O2", "space_group": "C2/m", "share_of_atoms": 0.025, "formation_energy_eV_per_atom": -0.028, "structure_is_from": "the Materials Project"}], "energy_above_that_mixture_meV_per_atom": 54}, "structure": {"cell": {"a": 10.158, "c": 8.68}, "sites": [["Na", "3a", 0, 0, 0], ["Ca", "9d", 0.5302, 0, 0], ["C", "3b", 0, 0, 0.5], ["C", "9e", 0.4701, 0, 0.5], ["O", "9e", 0.5964, 0, 0.5], ["O", "9e", 0.8736, 0, 0.5], ["O", "18f", 0.0121, 0.2073, 0.8233]], "relaxed_in": "r²SCAN", "before_relaxation": {"source": "a calculated one from the Alexandria database", "space_group": "R32", "cell": {"a": 10.265, "c": 8.839}, "sites": [["Na", "3a", 0, 0, 0], ["Ca", "9d", 0.5316, 0, 0], ["C", "3b", 0, 0, 0.5], ["C", "9e", 0.4689, 0, 0.5], ["O", "9e", 0.5954, 0, 0.5], ["O", "9e", 0.8737, 0, 0.5], ["O", "18f", 0.0111, 0.2075, 0.8216]]}}, "notes_on_the_results": {"notes": ["Through its 6 O, Na shares corners with 6 Ca and 6 C. Through its 6 O, Ca shares edges with 2 Ca, and corners with 2 Na and 6 C. Through its 3 O, C1 shares corners with 6 Ca. Through its 3 O, C2 shares corners with 2 Na and 4 Ca.", "The magnetic order is undecided, since a rougher run with opposed spins, which are slight within the atomic spheres, ended near or below parallel spins and wasn't followed up.", "Its Fermi level lies less than 0.1 eV below a gap of about 5.6 eV, with 1 hole between them for every 20 atoms. A functional without exact exchange, or a high symmetry, can spread out a carrier that the real crystal traps."]}, "run_times": {"relaxation_and_ground_state": ["The learned potential PET-MAD, first guess at the structure, which DFT may not use (20 atoms): 12 s on 4 vCPUs (AMD EPYC).", "r²SCAN single point, 2 runs (20 atoms): 18 s (54 k-points, spin-polarised) and 18 s (5×5×5 k-mesh, light settings) on 4 vCPUs (Intel Xeon).", "r²SCAN single point, 11 runs: from 9 s to 41 s (both of those: 20 atoms, 5×5×5 k-mesh, spin-polarised, light settings) on 16 vCPUs (Intel Xeon), summing to 3.7 min.", "r²SCAN relaxation, 3 runs (20 atoms): from 16 s (160 k-points, 4 steps) to 25 s (160 k-points, spin-polarised, 5 steps) on 16 vCPUs (Intel Xeon), summing to 59 s.", "r²SCAN single point with band energies, 3 runs (20 atoms, 350 k-points, spin-polarised): from 21 s (bands at 6 k-points) to 67 s (bands at 116 k-points) on 16 vCPUs (Intel Xeon), summing to 2.1 min.", "Together these used 1.9 vCPU-hours."]}}